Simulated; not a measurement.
{"film": "amorphous In–Ga oxide (In:Ga = 2:1)", "defect": "an added water molecule", "method": "Plane-wave PAW DFT in our DFT code, at the one k-point (¼, ¼, ¼) and at the film's own fixed lattice. r²SCAN found the structures, with the middle of a smooth cutoff at 330 eV in the searches and then at 540 eV. HSE06, DD-PBE0 and HISS are single points at those structures, at 510 eV. DD-PBE0 has 1/ε∞ = 0.259 of exact exchange, by the film's calculated ε∞, and HISS is a double range-separated hybrid. An even number of electrons was relaxed without spin, and then tested for a lower magnetic state in r²SCAN, but not in the hybrids. \"HSE06, relaxed\" is no single point, but has each structure converged again in HSE06. At each charge DFT relaxed starting structures about the site. Where a first round of those gave a form of the wanted sort, with an even number of electrons, a learned potential proposed more. The lowest form of that sort was taken, which needn't be the lowest in the cell. Where hops were searched, it then settled, step by step, into any lower minimum that it reaches with its charge kept, either over less than 0.2 eV or, if that minimum is no hop away, by a way no higher than its lowest hop. The film wasn't annealed about it. Only the neutral molecule was searched, whole or split into two hydroxyls. For those, each H in turn was also tried on every O within 6 Å of the chosen one, so they needn't be neighbours. The first starts lay within about 3.5 Å of the chosen O, and were followed wherever they relaxed to. No dispersion correction was added, which would lower a molecule's energy in the film. Its turning and rattling are treated as harmonic vibrations, which is crude in a wide void. A formation energy counts from the free molecule at rest. A site that has no such form, as one that traps nothing, has no value. Two sites that lead to one form count once. Each quantity is over the sites that have it in all the methods shown, if there are at least four, and a method that lacks over a fifth of its sites isn't shown. Any groups are by the metals about the defect's anion, or for a level or a filling about the O that was taken out.", "film's_making": "The film is modelled by 8 cubic, periodic and stoichiometric cells of 180 atoms, with no surface and no hydrogen of their own. A learned potential cooled each from a melt, at 10 K/ps from 1,900 to 700 K, at no pressure. r²SCAN relaxed the cells to zero pressure, though a cube keeps a shear stress of about 1 GPa, and aged them: it put a vacancy (neutral, and +2) or a proton at each O, or a hydride beside each metal atom, relaxed, undid that and relaxed again, and kept any form that was over 0.04 eV lower with no O–O or metal–metal bond. A wider search can still find lower ones. A sputtered or ALD film isn't made so, and its structure may differ.", "known_errors": {"levels": "At 30 sites of ten such defects in three compositions, r²SCAN's search was repeated with up to twice the starts and other random shakes. Of their 55 forms, 51 kept their energy within 0.05 eV. The other four differed by 0.3 to 0.5 eV (20 to 35% of r²SCAN's mean gap), two each way, so a search can miss a lower form. In cells four times as large, relaxed again in r²SCAN at the lower cutoff and with no new search, 55 formation energies moved by 0.13 eV, and 39 levels by 0.12 (root mean squares; both about 9% of that gap). Those of charged added O, of two holes and of two trapped electrons moved by up to 0.5. At the same structures, 16 r²SCAN levels differed in VASP by 0.04 eV, and 47 formation energies by 0.08 (root mean squares; 3 and 6% of that gap)."}, "lab_check": {"levels": "No energy or level of this defect in an amorphous film was compared with a measurement, so those and their trends with composition are unchecked. In crystals, the enthalpies of making Zn(OH)₂, GaOOH and In(OH)₃ from their metals' oxides and water vapour were compared with measured ones, at 298 K and with r²SCAN's harmonic modes. HSE06's were 20% off (0.14 eV for each H₂O; a root mean square), within our bar of 0.2 eV, DD-PBE0's 19%, HISS's 18% and r²SCAN's 6%. HSE06's changes between metals were off by 97% of the measured changes (0.2 eV), which misses our bar of 50%, mostly as it binds GaOOH's water too weakly. The other hybrids' were about as far off, and r²SCAN's by 25%."}, "density_g/cm³": 6.44, "sites": "8 in 8 cells, each an O that was chosen beside its cell's widest void", "of_which_are_in_a_lower_form_of_their_cell,_to_which_the_defect_led,_and_needn't_be_typical": 1, "mean_gap_eV": {"r²SCAN": 1.44, "HSE06": 2.44, "DD-PBE0": 3.22, "HISS": 3.4, "HSE06, relaxed": 2.49}, "the formation energy at charge 0, as two hydroxyls, in eV": {"sites": 8, "mean": {"r²SCAN": -1.17, "HSE06": -0.86, "DD-PBE0": -0.89, "HISS": -1.02, "HSE06, relaxed": -0.84}, "standard_deviation": {"r²SCAN": 0.37, "HSE06": 0.39, "DD-PBE0": 0.39, "HISS": 0.42, "HSE06, relaxed": 0.39}, "least": {"r²SCAN": -1.6, "HSE06": -1.32, "DD-PBE0": -1.34, "HISS": -1.51, "HSE06, relaxed": -1.32}, "most": {"r²SCAN": -0.66, "HSE06": -0.35, "DD-PBE0": -0.37, "HISS": -0.36, "HSE06, relaxed": -0.34}}, "the formation energy at charge 0, as a whole molecule, in eV": {"sites": 8, "mean": {"r²SCAN": -0.58, "HSE06": -0.25, "DD-PBE0": -0.27, "HISS": -0.35}, "standard_deviation": {"r²SCAN": 0.53, "HSE06": 0.57, "DD-PBE0": 0.57, "HISS": 0.6}, "least": {"r²SCAN": -1.43, "HSE06": -1.17, "DD-PBE0": -1.19, "HISS": -1.29}, "most": {"r²SCAN": 0.25, "HSE06": 0.6, "DD-PBE0": 0.58, "HISS": 0.5}}, "the energy of the lowest two hydroxyls over the lowest whole molecule's, in eV": {"sites": 8, "mean": {"r²SCAN": -0.58, "HSE06": -0.61, "DD-PBE0": -0.61, "HISS": -0.68}, "standard_deviation": {"r²SCAN": 0.37, "HSE06": 0.39, "DD-PBE0": 0.39, "HISS": 0.47}, "least": {"r²SCAN": -1.07, "HSE06": -1.07, "DD-PBE0": -1.09, "HISS": -1.39}, "most": {"r²SCAN": 0.03, "HSE06": 0.02, "DD-PBE0": 0.02, "HISS": 0.01}}}